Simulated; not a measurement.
{"formula": "NbCo7", "space_group": "Fm-3m", "property": "electric field gradients and quadrupole couplings", "method": {"name": "r²SCAN", "program": "dft", "known_error": "In our tests on 74 crystals, none a known magnet or with a U, 83 quadrupole couplings lay typically 10% from the measured ones, but small ones can be far off, and in four salts with nearly degenerate d orbitals Fe's Mössbauer splittings were mostly 1.6 to 3 times too large."}, "notes": ["The gradients are for atoms at rest. Vzz is the tensor's principal value of largest size. A coupling is the size of eQVzz/h, for the isotope's tabulated quadrupole moment Q (Stone, IAEA, INDC(NDS)-0833, 2021). A site's number counts its element's sites in the structure's order.", "The gradients are those of the magnetic state, whose order, uneven filling of the orbitals or slight distortion can give a site a gradient or an asymmetry that the structure's symmetry forbids. Where it makes a site's atoms differ, the largest is given. An NQR line leaves out the hyperfine field of that order, which would split it.", "The remaining notes are on the crystal's structure and ground state.", "r²SCAN puts the magnetic metals Cr, Fe and Co too low in energy beside many of their compounds, so one that has been made can seem unstable, most of all where that element is among its competing phases.", "r²SCAN can give a metal moments that are too large, or that the real one lacks, and can choose the wrong order."], "structure": {"cell": {"a": 7.173}, "sites": [["Nb", "4a", 0, 0, 0], ["Co", "4b", 0.5, 0.5, 0.5], ["Co", "24d", 0, 0.25, 0.25]], "relaxed_in": "r²SCAN", "starting_structure": "a guess, made by putting other elements into a known structure and scaling its cell"}, "values": {"sites": {"Nb": {"Vzz_1e21_V_per_m2": 0.0}, "Co1": {"Vzz_1e21_V_per_m2": 0.0}, "Co2": {"Vzz_1e21_V_per_m2": 1.81, "asymmetry": 0.0, "Vzz_axis": "along ⟨110⟩ (towards a neighbouring Co)", "isotope": "59Co", "quadrupole_coupling_size_MHz": 18.4, "highest_NQR_line_MHz": 3.94}}}, "ground_state": {"method": "r²SCAN", "program": "dft", "energy_above_hull_meV_per_atom": 124, "magnetic_order": "ferromagnetic"}, "notes_on_the_results": {"notes": ["By Löwdin's projections, Co2's d orbitals hold 7.81 electrons, and dxy + dx²−y² − (dxz + dyz)/2 − dz² is +0.07, with z along the axis of Vzz. These counts move charge from anions to cations, so they compare only between sites with like neighbours, and to about 0.03 electron. A positive imbalance makes Vzz more positive, but uneven p orbitals, which aren't counted, often outweigh it."]}, "run_times": {"this_property": ["r²SCAN single point with electric field gradients (8 atoms, 16×16×16 k-mesh, spin-polarised): 32 s on 16 vCPUs (AMD EPYC).", "r²SCAN single point with electric field gradients (8 atoms, 2,000 k-points, spin-polarised): 49 s on 4 vCPUs (AMD EPYC).", "r²SCAN single point (8 atoms, 1,024 k-points, spin-polarised): 38 s on 4 vCPUs (AMD EPYC).", "Together these used 14 vCPU-minutes."]}}